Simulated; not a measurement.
{"formula": "Re2P", "space_group": "Pnma", "property": "relaxed structure and ground state", "method": {"name": "r²SCAN", "program": "VASP 6.6.1", "in_general": "The crystal is relaxed with density functional theory in VASP, a plane-wave PAW code, using r²SCAN, a meta-GGA functional, with spin. DFT starts from a learned potential's guess (PET-MAD or PET-OMat) where that lies near the starting structure, and from the starting structure too where the guess goes far. A few collinear magnetic orders are tried wherever a moment survives, and the relaxation keeps the starting symmetry unless such an order lowers it. All this is at 0 K, for perfectly ordered crystals, without zero-point energy, spin–orbit coupling, a Hubbard U or long-range dispersion forces. VASP gives the energies, forces and stresses, and our own optimiser moves the atoms and the cell, with the stress corrected for the finite cutoff."}, "structure": {"cell": {"a": 5.524, "b": 2.945, "c": 10.052}, "sites": [["Re", "4c", 0.1466, 0.25, 0.2132], ["Re", "4c", 0.1749, 0.25, 0.9353], ["P", "4c", 0.0987, 0.25, 0.602]], "relaxed_in": "r²SCAN", "starting_structure": "a measured one from the Crystallography Open Database", "before_relaxation": {"space_group": "Pnma", "cell": {"a": 5.54, "b": 2.939, "c": 10.04}, "sites": [["Re", "4c", 0.148, 0.25, 0.215], ["Re", "4c", 0.1705, 0.25, 0.9345], ["P", "4c", 0.105, 0.25, 0.61]]}}, "values": {"volume_Å3_per_atom": 13.63, "density_g_per_cm3": 16.38, "formation_energy_eV_per_atom": -0.302, "cohesive_energy_eV_per_atom": 6.36, "band_gap_eV": 0.0, "magnetic_order": "none"}, "measured": ["Measured at an unlisted temperature: a = 5.540 Å, b = 2.939 Å and c = 10.040 Å (Wyckoff, Crystal Structures, volume 1, 1963; COD 9009204). The relaxed volume is the same. In the measured cell, the relaxed fractional coordinates put every atom within 0.09 Å of its measured place."], "notes_on_the_results": {"notes": ["Relaxed Re₂P: space group Pnma, 12 atoms in the primitive cell, 13.63 Å³ per atom, 16.38 g/cm³", "Neighbours: Re1 has 4 P (2 at 2.32 and 2 at 2.73 Å, the nearest two 79° apart) and 9 Re at 2.75 to 2.95 Å. Re2 has 3 P (1 at 2.37 and 2 at 2.56 Å) and 9 Re at 2.75 to 2.95 Å [1 more P at 3.21 Å]. P has 7 Re at 2.32 to 2.73 Å and 2 P at 2.75 Å.", "Formation energy: −0.302 eV per atom, from hcp Re (space group P6_3/mmc) and black P (space group Cmce; measured enthalpies usually start from red P or else from white P, which lies higher).", "Magnetism: no moments. No lower state came from starting with parallel spins.", "Band gap (r²SCAN): none, so it is a metal. The density of states at the Fermi level, averaged over about 0.1 eV, is 0.43 per eV per atom."]}, "run_times": {"this_calculation": ["VASP, r²SCAN single point, 3 runs (12 atoms, light settings): from 2.0 min (30 k-points, spin-polarised) to 4.4 min (162 k-points, spin-polarised) on 4 vCPUs (AMD EPYC), summing to 8.7 min.", "VASP, r²SCAN single point (12 atoms, 300 k-points): 3.4 min on 16 vCPUs (AMD EPYC).", "The learned potential PET-OMat, finite-difference Hessian to precondition DFT's relaxation, 2 runs (12 atoms): 9 to 14 s each on 4 vCPUs (AMD EPYC).", "VASP, r²SCAN relaxation, 2 runs (12 atoms): 3.7 min (300 k-points, 2 steps) and 4.0 min (112 k-points, 3 steps) on 16 vCPUs.", "VASP, r²SCAN single point with band energies (12 atoms, 270 k-points, bands at 150 k-points): 3.4 min on 16 vCPUs (Intel Xeon).", "Together these used 4.5 vCPU-hours."]}}